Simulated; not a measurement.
{"formula": "TiMn5Al4", "space_group": "P4/mmm", "property": "optical response and colour of a metal", "method": {"name": "r²SCAN", "program": "dft", "known_error": "In our tests on 21 metals, its reflectance near 633 nm missed the measured one by 4 percentage points in the median, but by 19 to 28 in copper, TiN and AuAl₂, and in an earlier test by 38 in VN."}, "notes": ["The spectrum is that of independent particles, without local fields or spin–orbit coupling. The free electrons' damping isn't calculated, but taken as 0.1 eV. The transitions between bands are smeared by 0.1 eV, and their lifetimes, which would smooth peaks and dips, are left out.", "A reflectance is a flat surface's at normal incidence, and the colour is that of its mirror reflection in daylight. They and ε are means over polarisations. The film is free-standing and has that mean ε, and the sunlight is AM1.5G. The sphere is far smaller than the wavelength, and a value for a range is a mean over photon energy.", "These are the figures of the magnetic order that is given, and can change much with that order. The plasma energy and colour can be far off if the moments are false.", "The lowest plasmon is taken as the first energy at which ε₁ rises through zero with an ε₂ under 2, or under 5 if that zero is sharp. The strongest peak of energy loss can lie far higher. Over 8 eV ε₁ often grazes zero, so the plasmon can be many eV wide, and another zero could have counted. Its energy hasn't been tested against measurement.", "The remaining notes are on the crystal's structure and ground state.", "r²SCAN can give a metal moments that are too large, or that the real one lacks, and can choose the wrong order.", "r²SCAN's large moments on Mn made several metals' volumes over 5% too large in our tests."], "values": {"unscreened_plasma_energy_of_free_electrons_eV": 4.86, "least_unscreened_plasma_energy_over_polarisations_eV": 3.78, "polarisation_of_plasmon_and_onset": "across c", "lowest_plasmon_eV": 17.44, "interband_onset_eV": null, "reflectance_percent": {"450 nm": 46, "550 nm": 50, "633 nm": 52, "650 nm": 51}, "permittivity_at_633_nm": {"ε1": 1.2, "ε2": 19}, "interband_ε2": {"0.5 eV": 53, "0.75 eV": 27, "1 eV": 19, "1.25 eV": 20, "1.5 eV": 18, "2 eV": 19, "3 eV": 14, "5 eV": 7.2}, "colour_CIELAB": {"L*": 76, "a*": 1, "b*": 4, "C*": 5}, "sunlight_absorbed_by_an_opaque_piece_percent": 44, "daylight_through_a_10_nm_film_percent": 27, "width_of_hyperbolic_range_eV": 0.0, "absorption_of_a_small_sphere_in_water_um2_per_um3": {"400 to 700 nm": 16, "700 to 1350 nm": 7.1}, "mean_interband_ε2_from_800_to_2500_nm": 25}, "structure": {"cell": {"a": 3.086, "c": 14.836}, "sites": [["Ti", "1a", 0, 0, 0], ["Mn", "1d", 0.5, 0.5, 0.5], ["Mn", "2h", 0.5, 0.5, 0.1007], ["Mn", "2h", 0.5, 0.5, 0.3015], ["Al", "2g", 0, 0, 0.1993], ["Al", "2g", 0, 0, 0.4007]], "relaxed_in": "r²SCAN", "starting_structure": "a calculated one from the Alexandria database"}, "ground_state": {"method": "r²SCAN", "program": "dft", "energy_above_hull_meV_per_atom": 53, "magnetic_order": "ferrimagnetic"}, "notes_on_the_results": {"notes": ["The free electrons' plasma energy is 4.86 eV (5.3 across c and 3.8 along c). The plasmon is given for light polarised across c, where the crystal conducts best. That polarisation's ε₁ first rises through zero at 1.50 eV, but with an ε₂ of 18 that is too damped to count as a plasmon. The lowest zero that is sharp, or has little loss, is the plasmon at 17.44 eV.", "Up to 8 eV, the mean ε₂ of the transitions between bands has a local peak of 9.4 at 6.7 eV. For light polarised across c, the ε₂ of the transitions between bands is already over 1 at 0.3 eV, the lowest energy that is looked at, so no onset is given. A clear window, in which it stays under 1 just above the plasmon, is looked for only where the plasmon lies under 5 eV.", "The absorption of a small sphere of it in water has no strong, clear peak between 0.5 and 5 eV, but rises to 59 μm² per μm³ by 5 eV. The sphere's plasmon needs ε₁ near −3.5 and a small ε₂.", "From 4.91 eV to 5.30 eV, ε₁ is negative for one polarisation and positive for another, and that is the widest of several such stretches. But to count as hyperbolic it has to be larger in size than ε₂ in both, and no such range is 0.05 eV wide. Within that stretch it comes nearest at 5.12 eV, where ε is 0.97 + 6.8i across c and −0.99 + 7.2i along c."]}, "run_times": {"this_property": ["r²SCAN single point with independent-particle optics (10 atoms, 676 k-points, 338-point k-mesh for the optics, 133 bands, k·p interpolation between the k-points, spin-polarised): 55 s on 16 vCPUs (AMD EPYC)."]}}